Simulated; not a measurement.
{"formula": "Cu2InAlTe4", "space_group": "I-42m", "property": "refractive index and optical absorption", "method": {"name": "r²SCAN+rVV10 by independent particles, moved to HSE06's gap, without excitons, local fields, phonons or spin–orbit coupling", "program": "dft", "known_error": "In our tests on 54 crystals with direct gaps over 1.2 eV, it missed the refractive index measured below the gap by 3% on average, while Abbe numbers were about a quarter too high, and absorption near the edge was often only half the measured."}, "notes": ["The onsets share the error of HSE06's gap. In our tests on 80 compounds of Cu or Ag, HSE06 missed the measured gap by 0.35 eV on average, and was usually too narrow.", "The remaining notes are on the crystal's structure and ground state.", "r²SCAN+rVV10 puts Cu's and Ag's filled d levels too high, so such a compound's gap is typically 0.6 to 1.1 eV too narrow, and can close.", "With spin–orbit coupling a gap in r²SCAN+rVV10 is usually too narrow, so it needn't be nearer the real one than the gap without."], "caution": "Some of these results are doubtful; see the notes after them.", "structure": {"cell": {"a": 6.1, "c": 12.196}, "sites": [["Cu", "4d", 0, 0.5, 0.25], ["In", "2a", 0, 0, 0], ["Al", "2b", 0, 0, 0.5], ["Te", "8i", 0.2372, 0.2372, 0.3638]], "relaxed_in": "r²SCAN+rVV10", "starting_structure": "a calculated one from the Alexandria database"}, "values": {"refractive_index_at_long_wavelengths": 3.01, "electronic_permittivity": 9.04, "refractive_index_at_589_nm": 3.47, "refractive_index_at_589_nm_by_polarisation": {"across c": 3.44, "along c": 3.53}, "birefringence_at_long_wavelengths": 0.077, "birefringence_at_589_nm": 0.095, "abbe_number": null, "onset_of_direct_absorption_at_1_per_μm_eV": 1.25, "onset_above_band_gap_eV": 0.05, "onset_of_direct_absorption_at_10_per_μm_eV": 2.11, "direct_absorption_at_589_nm_per_μm": 9.8, "efficiency_of_an_ideal_solar_cell_0.5_μm_thick_by_direct_absorption_percent": 30.7}, "ground_state": {"method": "r²SCAN+rVV10", "program": "dft", "energy_above_hull_meV_per_atom": 3, "magnetic_order": "none"}, "notes_on_the_results": {"notes": ["Every transition is moved up by 0.54 eV, which makes the least direct gap 1.21 eV, as in HSE06. That is also its band gap, to within 0.02 eV.", "The transition across r²SCAN+rVV10's least direct gap, at Γ, is allowed: its Kane energy 2|p|²/m is 3.05 eV, as a mean over polarisations (4.6 across c and 0.00 along c). That is summed over the 2 transitions within about 0.03 eV of the lowest. Another strong transition lies only 0.04 eV higher, and isn't counted.", "The polarisations' onsets lie close together: their spread, from where one reaches 1 per μm to where all do, is 0.03 eV.", "Up to 8 eV, the mean ε₂, smoothed, has peaks of 4.7 at 2.4 eV and 15 at 4.6 eV.", "Light of 589 nm lies above the direct gap, so the index there is the real part of a complex one, which we haven't tested and which can change fast with the wavelength. The mean index doesn't rise from 656 nm to 486, where it is 3.39 and 3.13, so it has no Abbe number.", "Sunlight (AM1.5G) offers 40.3 mA/cm² above the band gap of 1.19 eV, of which a film 500 nm thick on a mirror, with no reflection at its front, absorbs 37.1. With only the radiative loss of a perfect absorber with that gap, a film's efficiency would be 30.7%.", "Spin–orbit coupling, which is left out, narrows the least direct gap by 0.24 eV, and may move the onsets by as much. The absorption at 589 nm could then be much stronger."]}, "run_times": {"this_property": ["HSE06 single point with band energies (8 atoms, 75 k-points, bands at 2 k-points): 62 s on 16 vCPUs (AMD EPYC).", "r²SCAN+rVV10 single point with independent-particle optics, 2 runs (8 atoms, 147 k-points): 35 s (1 k-point for the optics, 13 empty bands) and 2.4 min (41 empty bands) on 4 vCPUs (AMD EPYC).", "Together these used 28 vCPU-minutes."]}}